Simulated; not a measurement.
{"material": "amorphous Ca₂Ga₂O₅ on Si", "family": "amorphous insulators on silicon, germanium and other cubic channels", "design": {"channel": "Si", "host": "Ga", "guest": "Ca", "share": 0.5, "nitrogen": 0}, "what": "one periodic stack of amorphous Ca₂Ga₂O₅ and Si(001), with two interfaces", "formula": "Ca28Ga28O86Si88", "method": "A stack is periodic, with two abrupt interfaces on Si(001), and has no native oxide, interlayer, hydrogen or fixed charge. The insulator has just enough extra anions to take the electrons of the faces' cut bonds. The insulator was melted and quenched between the faces by the learned potential PET-MAD, with every mass set to 25 u, under restraints that keep the channel whole, its back bonds free of anions, the anions apart and the film unpolarised. Then r²SCAN relaxed it for up to about eight steps at one k-point, with the channel's inner planes held, and lined up the two sides by the potentials at their atoms. The insulator's edges are medians over 6 cells of the glass alone, which PET-MAD quenched and r²SCAN relaxed. They are from PBE0 with 1/ε∞ of exact exchange, in one snapshot of PET-MAD's zero-point and 300 K vibrations. The channel's edges are HSE06's at r²SCAN's lattice, with the valence edge raised as spin–orbit coupling raises r²SCAN's. The code is our DFT code, but for the channel's lattice and spin–orbit shift and the glass's ε∞, which are VASP's.", "check_against_measurements": {"summary": "This method failed its check, against internal photoemission from one group on 12 channels and photoemission from seven groups on silicon. Between channels, a change in the insulator's conduction edge over the channel's valence edge was 0.68 eV off (root mean square), where 0.5 was allowed and predicting no change gives 0.70. A change of insulator was 0.69 eV off for electrons, against 0.64, and 0.87 for holes, against 0.92. Without silica, both were about twice as far off as predicting no change. Against internal photoemission, the conduction edges of insulators other than silica lay 0.5 eV too low on silicon, on average, and 0.5 eV too high on germanium. Barriers for holes were 0.7 eV too high on average, and Al₂O₃'s and HfO₂'s on silicon 0.9 to 2.3 eV too high. Nine of the alloy channels weren't compared, SiGe among them. The channel's gap, which the barrier for electrons subtracts, is unchecked, as are the density, the permittivity and the bonds.", "properties": {}}, "caveats": ["The potential feels no long-range field, and it sets where the ions near the interface end up, and so the interface's dipole. Melting eight pairs again in r²SCAN moved their mean barriers by up to 0.7 eV, and the standard errors leave that out.", "A stack has a gap if r²SCAN gives it over 0.3 eV at its one k-point. The others are averaged in, and the mean is unsound if they are the majority.", "By our own rule, a cell is partly crystallised if its cations' strongest Bragg peak is over half a perfect crystal's. Glassy ones have 0.15 to 0.4 of it, and some lie between.", "The hybrid's gaps of these glasses can miss those of real films by about 2 eV either way. Silica's is 9.9 eV against a measured 8.9 (Afanas'ev and Stesmans, 2000)."], "this_stack": {"electron_barrier_ev": 0.646, "hole_barrier_ev": 3.56, "r2scan_gap_at_one_k_point_ev": 0.51}, "mean_of_all_stacks": {"electron_barrier_ev": 0.701, "hole_barrier_ev": 3.503, "percent_with_a_gap": 100.0}, "partly_crystallised": false, "strongest_bragg_peak_of_the_cations": 0.229, "mean_atom_of_the_channel_faces": {"bonds_to_insulator_anions": 2.062, "bonds_to_insulator_cations": 0.0, "bonds_along_the_face": 0.0, "share_with_under_four_bonds": 0.0}, "largest_force_left_ev_angstrom": 0.055, "quench_ps": 14.7, "structure_from_learned_potential": {"lattice_angstrom": [[10.88, 0.0, 0.0], [0.0, 10.88, 0.0], [0.0, 0.0, 32.482]], "sites_fractional": [["Si", 0.0186, 0.0209, 0.4221], ["Si", 0.2189, 0.2275, 0.4479], ["Si", 0.9815, 0.4814, 0.4179], ["Si", 0.2692, 0.7821, 0.4204], ["Si", 0.4759, 0.9916, 0.4171], ["Si", 0.7708, 0.2751, 0.4223], ["Si", 0.5132, 0.5123, 0.4204], ["Si", 0.7264, 0.722, 0.417], ["Si", 0.1352, 0.3657, 0.3824], ["Si", 0.3613, 0.1392, 0.3808], ["Si", 0.1261, 0.883, 0.3776], ["Si", 0.3732, 0.6286, 0.3794], ["Si", 0.6259, 0.375, 0.3783], ["Si", 0.8764, 0.1294, 0.3795], ["Si", 0.6204, 0.8744, 0.3774], ["Si", 0.8723, 0.6204, 0.3754], ["Si", 0.0047, 0.2525, 0.3369], ["Si", 0.2527, 0.0067, 0.3357], ["Si", 0.001, 0.7519, 0.3361], ["Si", 0.2481, 0.4985, 0.3375], ["Si", 0.4974, 0.2483, 0.337], ["Si", 0.751, 0.0013, 0.3367], ["Si", 0.4981, 0.7487, 0.3351], ["Si", 0.7473, 0.4973, 0.3341], ["Si", 0.125, 0.125, 0.2931], ["Si", 0.375, 0.375, 0.2931], ["Si", 0.125, 0.625, 0.2931], ["Si", 0.375, 0.875, 0.2931], ["Si", 0.625, 0.125, 0.2931], ["Si", 0.875, 0.375, 0.2931], ["Si", 0.625, 0.625, 0.2931], ["Si", 0.875, 0.875, 0.2931], ["Si", 0.0, 0.0, 0.2512], ["Si", 0.25, 0.25, 0.2512], ["Si", 0.0, 0.5, 0.2512], ["Si", 0.25, 0.75, 0.2512], ["Si", 0.5, 0.0, 0.2512], ["Si", 0.75, 0.25, 0.2512], ["Si", 0.5, 0.5, 0.2512], ["Si", 0.75, 0.75, 0.2512], ["Si", 0.125, 0.375, 0.2093], ["Si", 0.375, 0.125, 0.2093], ["Si", 0.125, 0.875, 0.2093], ["Si", 0.375, 0.625, 0.2093], ["Si", 0.625, 0.375, 0.2093], ["Si", 0.875, 0.125, 0.2093], ["Si", 0.625, 0.875, 0.2093], ["Si", 0.875, 0.625, 0.2093], ["Si", 0.0, 0.25, 0.1675], ["Si", 0.25, 0.0, 0.1675], ["Si", 0.0, 0.75, 0.1675], ["Si", 0.25, 0.5, 0.1675], ["Si", 0.5, 0.25, 0.1675], ["Si", 0.75, 0.0, 0.1675], ["Si", 0.5, 0.75, 0.1675], ["Si", 0.75, 0.5, 0.1675], ["Si", 0.125, 0.125, 0.1256], ["Si", 0.375, 0.375, 0.1256], ["Si", 0.125, 0.625, 0.1256], ["Si", 0.375, 0.875, 0.1256], ["Si", 0.625, 0.125, 0.1256], ["Si", 0.875, 0.375, 0.1256], ["Si", 0.625, 0.625, 0.1256], ["Si", 0.875, 0.875, 0.1256], ["Si", 0.0023, 0.9981, 0.0819], ["Si", 0.2527, 0.2471, 0.0836], ["Si", 0.9978, 0.5025, 0.0838], ["Si", 0.2486, 0.7525, 0.0833], ["Si", 0.4986, 0.0004, 0.0849], ["Si", 0.7551, 0.2446, 0.0845], ["Si", 0.503, 0.497, 0.0842], ["Si", 0.7534, 0.7474, 0.0829], ["Si", 0.1252, 0.3744, 0.0447], ["Si", 0.3764, 0.1212, 0.0409], ["Si", 0.1272, 0.8775, 0.0378], ["Si", 0.3777, 0.6228, 0.0444], ["Si", 0.6255, 0.3654, 0.0442], ["Si", 0.8787, 0.1229, 0.0402], ["Si", 0.6258, 0.8769, 0.0445], ["Si", 0.8762, 0.624, 0.0381], ["Si", 0.9882, 0.271, 0.0013], ["Si", 0.2785, 0.9788, 0.9957], ["Si", 0.0317, 0.7266, 0.9959], ["Si", 0.2371, 0.5122, 0.0044], ["Si", 0.5248, 0.2235, 0.0009], ["Si", 0.7314, 0.0145, 0.0012], ["Si", 0.4834, 0.7679, 0.0044], ["Si", 0.7656, 0.4633, 0.0017], ["O", 0.1731, 0.2345, 0.882], ["Ca", 0.3754, 0.496, 0.5818], ["O", 0.1962, 0.9242, 0.8561], ["O", 0.0489, 0.5655, 0.698], ["Ga", 0.0374, 0.9881, 0.8551], ["O", 0.0018, 0.24, 0.551], ["Ga", 0.4366, 0.5363, 0.8353], ["Ca", 0.8747, 0.7454, 0.599], ["Ca", 0.997, 0.7508, 0.4778], ["O", 0.2098, 0.7348, 0.4629], ["O", 0.562, 0.9026, 0.7771], ["O", 0.5394, 0.1932, 0.6478], ["O", 0.5365, 0.041, 0.4595], ["O", 0.6854, 0.3504, 0.6019], ["Ca", 0.2659, 0.2553, 0.9438], ["O", 0.4719, 0.6885, 0.6448], ["Ca", 0.7728, 0.9933, 0.8916], ["O", 0.9905, 0.9832, 0.8008], ["O", 0.7731, 0.9442, 0.9605], ["Ca", 0.0843, 0.1881, 0.6807], ["Ga", 0.3826, 0.8082, 0.6717], ["O", 0.9035, 0.83, 0.6591], ["O", 0.7759, 0.9804, 0.7218], ["O", 0.0821, 0.6527, 0.6157], ["Ga", 0.4646, 0.1819, 0.5918], ["Ga", 0.1098, 0.5125, 0.6459], ["Ga", 0.3139, 0.9864, 0.8951], ["Ga", 0.5198, 0.7584, 0.9033], ["Ca", 0.4692, 0.7239, 0.7647], ["O", 0.5404, 0.4779, 0.6807], ["O", 0.5636, 0.5652, 0.7997], ["Ga", 0.6218, 0.6376, 0.6674], ["Ca", 0.7437, 0.9937, 0.4684], ["O", 0.2755, 0.475, 0.6452], ["Ga", 0.0494, 0.51, 0.8491], ["Ca", 0.6536, 0.4305, 0.751], ["O", 0.2611, 0.034, 0.949], ["O", 0.3952, 0.3849, 0.8572], ["O", 0.9363, 0.8492, 0.8648], ["O", 0.3738, 0.8864, 0.435], ["Ga", 0.3719, 0.5247, 0.6883], ["O", 0.8152, 0.5411, 0.542], ["O", 0.3316, 0.4398, 0.7366], ["Ca", 0.2852, 0.6438, 0.9266], ["O", 0.0261, 0.7951, 0.5458], ["O", 0.397, 0.1088, 0.8696], ["Ca", 0.7534, 0.7375, 0.9534], ["O", 0.1143, 0.4346, 0.8047], ["O", 0.8785, 0.3782, 0.4363], ["O", 0.1446, 0.6261, 0.9877], ["Ga", 0.1576, 0.7018, 0.5644], ["Ga", 0.3038, 0.244, 0.8468], ["Ca", 0.3827, 0.9581, 0.506], ["Ca", 0.2096, 0.2371, 0.5407], ["O", 0.7176, 0.2217, 0.4648], ["O", 0.7015, 0.427, 0.8672], ["Ga", 0.9521, 0.7954, 0.8054], ["O", 0.3049, 0.8019, 0.5681], ["O", 0.2932, 0.4623, 0.9616], ["Ca", 0.6744, 0.0057, 0.6574], ["O", 0.7985, 0.0164, 0.5343], ["Ga", 0.9737, 0.7084, 0.8937], ["O", 0.1137, 0.1208, 0.442], ["Ca", 0.1788, 0.5759, 0.7577], ["O", 0.326, 0.6559, 0.8141], ["O", 0.0239, 0.5474, 0.4607], ["O", 0.071, 0.9851, 0.7061], ["O", 0.5407, 0.7171, 0.9614], ["O", 0.3733, 0.8627, 0.9909], ["O", 0.2057, 0.0305, 0.5506], ["Ga", 0.9853, 0.3496, 0.7793], ["O", 0.8394, 0.617, 0.9078], ["O", 0.8918, 0.2743, 0.8185], ["O", 0.6288, 0.1198, 0.9901], ["O", 0.9882, 0.7667, 0.9503], ["O", 0.7596, 0.3652, 0.6902], ["O", 0.9648, 0.0854, 0.8908], ["Ca", 0.6573, 0.6517, 0.5041], ["O", 0.9988, 0.4248, 0.8945], ["O", 0.5571, 0.5751, 0.5615], ["O", 0.5761, 0.842, 0.5216], ["O", 0.2998, 0.1717, 0.7087], ["Ca", 0.8799, 0.2554, 0.6048], ["O", 0.7401, 0.602, 0.6301], ["O", 0.369, 0.8281, 0.9009], ["Ga", 0.698, 0.849, 0.7481], ["O", 0.798, 0.7775, 0.7867], ["Ga", 0.7013, 0.5097, 0.582], ["O", 0.3036, 0.1915, 0.7931], ["Ca", 0.0006, 0.0219, 0.5319], ["O", 0.8859, 0.1101, 0.6524], ["Ca", 0.5154, 0.2427, 0.4903], ["Ca", 0.5381, 0.4153, 0.9138], ["Ca", 0.2428, 0.5276, 0.4756], ["Ca", 0.5084, 0.7643, 0.5818], ["O", 0.005, 0.3743, 0.6518], ["Ca", 0.1537, 0.0591, 0.7633], ["Ga", 0.2089, 0.7582, 0.8363], ["O", 0.8798, 0.4552, 0.7524], ["Ga", 0.26, 0.9487, 0.5954], ["Ga", 0.3751, 0.2785, 0.7484], ["O", 0.5273, 0.0798, 0.5527], ["O", 0.4705, 0.2748, 0.9588], ["Ga", 0.8252, 0.447, 0.9102], ["O", 0.3356, 0.0948, 0.6193], ["O", 0.8282, 0.2704, 0.9098], ["O", 0.0589, 0.2373, 0.9592], ["O", 0.1601, 0.3331, 0.4784], ["Ca", 0.9511, 0.3955, 0.5078], ["O", 0.2461, 0.8746, 0.6468], ["O", 0.3217, 0.1688, 0.4792], ["Ga", 0.7646, 0.2694, 0.855], ["O", 0.8854, 0.3773, 0.9916], ["Ga", 0.3997, 0.0947, 0.6723], ["O", 0.7072, 0.4862, 0.9562], ["O", 0.1129, 0.7624, 0.7891], ["O", 0.9388, 0.6294, 0.8347], ["O", 0.4563, 0.4543, 0.4623], ["O", 0.6709, 0.8831, 0.6038], ["O", 0.7838, 0.7686, 0.4605], ["Ga", 0.9125, 0.4455, 0.6968], ["Ca", 0.8431, 0.1079, 0.7772], ["O", 0.6341, 0.7135, 0.7173], ["O", 0.7001, 0.1221, 0.8387], ["Ga", 0.0075, 0.2462, 0.902], ["Ga", 0.6306, 0.3445, 0.6554], ["O", 0.3249, 0.687, 0.7103], ["O", 0.0235, 0.2196, 0.7458], ["O", 0.5387, 0.2564, 0.7592], ["O", 0.9594, 0.9577, 0.4628], ["Ga", 0.6554, 0.9618, 0.5539], ["Ca", 0.7283, 0.6414, 0.8402], ["Ga", 0.9157, 0.9754, 0.6852], ["O", 0.6207, 0.6183, 0.434], ["Ca", 0.5197, 0.0891, 0.8056], ["O", 0.4698, 0.6002, 0.8888], ["O", 0.2157, 0.5561, 0.5432], ["O", 0.401, 0.3051, 0.5619], ["Ca", 0.0895, 0.7762, 0.6782], ["O", 0.6684, 0.8052, 0.8881], ["O", 0.1378, 0.6534, 0.878], ["O", 0.4759, 0.9479, 0.6832]]}, "structure_after_r2scan": {"lattice_angstrom": [[10.88, 0.0, 0.0], [0.0, 10.88, 0.0], [0.0, 0.0, 32.482]], "sites_fractional": [["Si", 0.0152, 0.0252, 0.4201], ["Si", 0.2073, 0.2404, 0.4442], ["Si", 0.9762, 0.4866, 0.4165], ["Si", 0.2663, 0.7846, 0.4183], ["Si", 0.4745, 0.9913, 0.4135], ["Si", 0.7694, 0.2773, 0.4201], ["Si", 0.5106, 0.5158, 0.4183], ["Si", 0.7236, 0.7243, 0.4151], ["Si", 0.132, 0.3706, 0.3836], ["Si", 0.3608, 0.1389, 0.3789], ["Si", 0.124, 0.8864, 0.3764], ["Si", 0.3707, 0.6308, 0.3781], ["Si", 0.6224, 0.3758, 0.3772], ["Si", 0.8742, 0.1317, 0.3779], ["Si", 0.6204, 0.8751, 0.3762], ["Si", 0.8697, 0.6238, 0.3741], ["Si", 0.0057, 0.2538, 0.3365], ["Si", 0.2537, 0.0065, 0.3344], ["Si", 0.001, 0.753, 0.3355], ["Si", 0.2475, 0.4979, 0.3372], ["Si", 0.4971, 0.2467, 0.3358], ["Si", 0.7509, 0.0015, 0.3358], ["Si", 0.498, 0.7488, 0.3343], ["Si", 0.7463, 0.4971, 0.3335], ["Si", 0.125, 0.125, 0.2931], ["Si", 0.375, 0.375, 0.2931], ["Si", 0.125, 0.625, 0.2931], ["Si", 0.375, 0.875, 0.2931], ["Si", 0.625, 0.125, 0.2931], ["Si", 0.875, 0.375, 0.2931], ["Si", 0.625, 0.625, 0.2931], ["Si", 0.875, 0.875, 0.2931], ["Si", 0.0, 0.0, 0.2512], ["Si", 0.25, 0.25, 0.2512], ["Si", 0.0, 0.5, 0.2512], ["Si", 0.25, 0.75, 0.2512], ["Si", 0.5, 0.0, 0.2512], ["Si", 0.75, 0.25, 0.2512], ["Si", 0.5, 0.5, 0.2512], ["Si", 0.75, 0.75, 0.2512], ["Si", 0.125, 0.375, 0.2093], ["Si", 0.375, 0.125, 0.2093], ["Si", 0.125, 0.875, 0.2093], ["Si", 0.375, 0.625, 0.2093], ["Si", 0.625, 0.375, 0.2093], ["Si", 0.875, 0.125, 0.2093], ["Si", 0.625, 0.875, 0.2093], ["Si", 0.875, 0.625, 0.2093], ["Si", 0.0, 0.25, 0.1675], ["Si", 0.25, 0.0, 0.1675], ["Si", 0.0, 0.75, 0.1675], ["Si", 0.25, 0.5, 0.1675], ["Si", 0.5, 0.25, 0.1675], ["Si", 0.75, 0.0, 0.1675], ["Si", 0.5, 0.75, 0.1675], ["Si", 0.75, 0.5, 0.1675], ["Si", 0.125, 0.125, 0.1256], ["Si", 0.375, 0.375, 0.1256], ["Si", 0.125, 0.625, 0.1256], ["Si", 0.375, 0.875, 0.1256], ["Si", 0.625, 0.125, 0.1256], ["Si", 0.875, 0.375, 0.1256], ["Si", 0.625, 0.625, 0.1256], ["Si", 0.875, 0.875, 0.1256], ["Si", 0.0011, 0.9993, 0.0817], ["Si", 0.2528, 0.2468, 0.0831], ["Si", 0.9986, 0.5015, 0.0837], ["Si", 0.249, 0.7525, 0.0831], ["Si", 0.4983, 0.9999, 0.0844], ["Si", 0.7538, 0.2453, 0.084], ["Si", 0.5029, 0.4967, 0.0838], ["Si", 0.7521, 0.7483, 0.0827], ["Si", 0.1248, 0.3732, 0.0436], ["Si", 0.376, 0.1209, 0.0398], ["Si", 0.1267, 0.8778, 0.0377], ["Si", 0.3765, 0.6223, 0.0435], ["Si", 0.6238, 0.365, 0.0427], ["Si", 0.8759, 0.1226, 0.0392], ["Si", 0.6243, 0.8762, 0.0432], ["Si", 0.8752, 0.6236, 0.0383], ["Si", 0.9847, 0.2718, 0.0006], ["Si", 0.2774, 0.9773, 0.9949], ["Si", 0.0304, 0.726, 0.9971], ["Si", 0.2357, 0.5126, 0.0032], ["Si", 0.5242, 0.2218, 0.999], ["Si", 0.7288, 0.0144, 0.9995], ["Si", 0.48, 0.7677, 0.0032], ["Si", 0.7661, 0.4649, 0.0014], ["O", 0.1693, 0.2344, 0.8818], ["Ca", 0.3627, 0.5099, 0.5822], ["O", 0.1914, 0.9284, 0.8556], ["O", 0.0358, 0.5755, 0.6977], ["Ga", 0.0321, 0.9894, 0.8546], ["O", 0.9913, 0.2474, 0.5507], ["Ga", 0.4319, 0.5377, 0.8349], ["Ca", 0.878, 0.7399, 0.5947], ["Ca", 0.9924, 0.7573, 0.4753], ["O", 0.206, 0.7377, 0.4608], ["O", 0.557, 0.9073, 0.7769], ["O", 0.5276, 0.2073, 0.6467], ["O", 0.5323, 0.0464, 0.4558], ["O", 0.674, 0.364, 0.6006], ["Ca", 0.2611, 0.2566, 0.9448], ["O", 0.462, 0.704, 0.6441], ["Ca", 0.7649, 0.9954, 0.8909], ["O", 0.9845, 0.9845, 0.8003], ["O", 0.7701, 0.9432, 0.9585], ["Ca", 0.0712, 0.1951, 0.6814], ["Ga", 0.3711, 0.8197, 0.672], ["O", 0.8982, 0.8435, 0.6525], ["O", 0.7689, 0.984, 0.7209], ["O", 0.0714, 0.6562, 0.6138], ["Ga", 0.4569, 0.1922, 0.5893], ["Ga", 0.0991, 0.5206, 0.6464], ["Ga", 0.3104, 0.9891, 0.8942], ["Ga", 0.5166, 0.7598, 0.9022], ["Ca", 0.4637, 0.7285, 0.7651], ["O", 0.5275, 0.4905, 0.6785], ["O", 0.5582, 0.5681, 0.7988], ["Ga", 0.6102, 0.6498, 0.6666], ["Ca", 0.7387, 0.9966, 0.4666], ["O", 0.2644, 0.4892, 0.6453], ["Ga", 0.0429, 0.5147, 0.849], ["Ca", 0.6465, 0.4336, 0.751], ["O", 0.258, 0.034, 0.9479], ["O", 0.3928, 0.3849, 0.8554], ["O", 0.9356, 0.8476, 0.8646], ["O", 0.3718, 0.8883, 0.4326], ["Ga", 0.3608, 0.5347, 0.6887], ["O", 0.8058, 0.5575, 0.542], ["O", 0.3206, 0.4473, 0.736], ["Ca", 0.2834, 0.6506, 0.9275], ["O", 0.0205, 0.7998, 0.5434], ["O", 0.3918, 0.1089, 0.8666], ["Ca", 0.7495, 0.7365, 0.9532], ["O", 0.1095, 0.4377, 0.8046], ["O", 0.874, 0.3825, 0.4344], ["O", 0.1416, 0.6254, 0.9859], ["Ga", 0.1503, 0.7069, 0.5626], ["Ga", 0.2979, 0.246, 0.8461], ["Ca", 0.3765, 0.9737, 0.5019], ["Ca", 0.2006, 0.2445, 0.5379], ["O", 0.7175, 0.2225, 0.4627], ["O", 0.6971, 0.432, 0.8673], ["Ga", 0.9489, 0.793, 0.8056], ["O", 0.2958, 0.8057, 0.5667], ["O", 0.2928, 0.4655, 0.9596], ["Ca", 0.6564, 0.0257, 0.6605], ["O", 0.7903, 0.0114, 0.5331], ["Ga", 0.9753, 0.7153, 0.897], ["O", 0.1075, 0.1272, 0.4398], ["Ca", 0.1699, 0.5837, 0.7585], ["O", 0.3201, 0.657, 0.8136], ["O", 0.0163, 0.5546, 0.4593], ["O", 0.0589, 0.9905, 0.7047], ["O", 0.5357, 0.7156, 0.9595], ["O", 0.3702, 0.8602, 0.9869], ["O", 0.1971, 0.0366, 0.549], ["Ga", 0.9801, 0.3518, 0.7804], ["O", 0.8406, 0.6207, 0.9055], ["O", 0.8846, 0.2765, 0.8186], ["O", 0.6274, 0.1189, 0.986], ["O", 0.9853, 0.771, 0.9517], ["O", 0.7476, 0.3846, 0.6876], ["O", 0.9556, 0.0895, 0.8882], ["Ca", 0.6463, 0.667, 0.5025], ["O", 0.9937, 0.4253, 0.8934], ["O", 0.5441, 0.5868, 0.5587], ["O", 0.5636, 0.8571, 0.5208], ["O", 0.2856, 0.185, 0.7053], ["Ca", 0.8699, 0.2669, 0.6047], ["O", 0.7225, 0.6226, 0.6265], ["O", 0.366, 0.8297, 0.8965], ["Ga", 0.6928, 0.8535, 0.7481], ["O", 0.7947, 0.7825, 0.7858], ["Ga", 0.6868, 0.5227, 0.5802], ["O", 0.2951, 0.1962, 0.7915], ["Ca", 0.991, 0.0283, 0.5305], ["O", 0.8738, 0.123, 0.653], ["Ca", 0.5127, 0.2478, 0.4833], ["Ca", 0.5324, 0.4222, 0.9156], ["Ca", 0.2366, 0.5318, 0.4742], ["Ca", 0.4986, 0.7774, 0.5811], ["O", 0.9956, 0.382, 0.6518], ["Ca", 0.1449, 0.0609, 0.7626], ["Ga", 0.2071, 0.7624, 0.8369], ["O", 0.8716, 0.4512, 0.7522], ["Ga", 0.2521, 0.9526, 0.5935], ["Ga", 0.363, 0.2848, 0.7469], ["O", 0.523, 0.1113, 0.5451], ["O", 0.4672, 0.2728, 0.9568], ["Ga", 0.822, 0.4503, 0.9105], ["O", 0.3405, 0.0895, 0.6161], ["O", 0.8222, 0.2734, 0.9094], ["O", 0.0543, 0.2358, 0.9581], ["O", 0.1454, 0.3402, 0.4774], ["Ca", 0.9463, 0.404, 0.5067], ["O", 0.2346, 0.8803, 0.6452], ["O", 0.3143, 0.1842, 0.4754], ["Ga", 0.7575, 0.2734, 0.8554], ["O", 0.8838, 0.3786, 0.9884], ["Ga", 0.3881, 0.1054, 0.6706], ["O", 0.7069, 0.494, 0.9559], ["O", 0.1118, 0.7692, 0.7893], ["O", 0.9341, 0.6269, 0.8292], ["O", 0.4524, 0.4589, 0.4602], ["O", 0.6247, 0.9259, 0.6048], ["O", 0.7785, 0.7736, 0.4588], ["Ga", 0.9035, 0.4525, 0.6971], ["Ca", 0.8379, 0.1091, 0.7781], ["O", 0.6275, 0.7201, 0.7169], ["O", 0.6923, 0.1277, 0.8374], ["Ga", 0.0023, 0.2475, 0.9018], ["Ga", 0.617, 0.3578, 0.654], ["O", 0.317, 0.6962, 0.7106], ["O", 0.0166, 0.2219, 0.7466], ["O", 0.528, 0.2613, 0.7546], ["O", 0.9546, 0.9629, 0.4609], ["Ga", 0.6391, 0.9826, 0.5523], ["Ca", 0.7269, 0.643, 0.8398], ["Ga", 0.904, 0.9821, 0.6827], ["O", 0.6183, 0.6209, 0.4323], ["Ca", 0.5125, 0.0947, 0.8041], ["O", 0.4643, 0.6025, 0.8877], ["O", 0.2047, 0.5612, 0.5413], ["O", 0.3771, 0.318, 0.5664], ["Ca", 0.0772, 0.7853, 0.6768], ["O", 0.6651, 0.8056, 0.8865], ["O", 0.1326, 0.6572, 0.8781], ["O", 0.459, 0.9599, 0.6864]]}, "definitions": "The barrier for holes is the channel's valence edge less the insulator's, and that for electrons is the insulator's conduction edge less the channel's. By our own rule, the glass's valence edge passes over one filled level for every 20 anions, which in oxides usually puts it 0.2 to 0.7 eV under the highest, and with nitrogen can put it further. Its conduction edge passes over up to as many empty levels that are spread over fewer than ten atoms.", "run_times": ["r²SCAN and HSE06 on the channel's crystal in our DFT code (8 atoms): 26 s on 16 vCPUs (Intel Xeon).", "melt, quench and vibrations of the glass with PET-MAD, 6 runs (117 atoms): 2,626 to 3,286 s each on 4 vCPUs (AMD EPYC).", "r²SCAN relaxation of the glass in our DFT code, 6 runs (117 atoms): 103 to 549 s each on 16 vCPUs (AMD EPYC, Intel Xeon).", "levels of the glass in our DFT code, once with HSE06 and twice with dielectric-dependent PBE0, 6 runs (117 atoms): 407 to 944 s each on 16 vCPUs (AMD EPYC, Intel Xeon).", "melt and quench of the insulator on the channel with PET-MAD, 10 runs (230 atoms): 613 to 1,290 s each on 16 vCPUs (AMD EPYC, Intel Xeon).", "r²SCAN relaxation of the stack in our DFT code, 10 runs (230 atoms): 134 to 285 s each on 16 vCPUs (AMD EPYC, Intel Xeon)."]}